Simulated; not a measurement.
{"title": "Diffusion of C through Ni₂Al₃, as an interstitial", "series": ["C in intermetallic compounds, between the sites", "Light impurities in Ni₂Al₃, between the sites"], "method": "Plane-wave PAW DFT in VASP 6.6.1, in a neutral periodic cell of the ideal crystal, of fixed size, with no spin–orbit coupling. The supercells have no spin, though PBEsol tested the guest's main structures for a moment. The learned potentials PET-MAD-S 1.6 and PET-OMat-S 1.0 proposed structures and shaped the optimiser's steps, and give none of the values. r²SCAN relaxed them with quicker settings: a coarse 2×2×2 k-mesh, a smearing of 0.2 eV, a cutoff of 400 eV, and softer PAW datasets, some with fewer semicore shells. Those also gave the guest's force constants, by central differences with the host held still. Its final energies are single points at 500 eV, with the recommended or harder datasets, on a 5×5×5 mesh in the coarse mesh's density (Harris's energy), extrapolated from a smearing of 0.1 eV to none. For those each structure was given any symmetry that it had within 0.1 Å, and stretched to those datasets' lattice, which was relaxed at 800 eV. r²SCAN+rVV10, PBEsol and RPBE gave single points at those structures on the coarse mesh, stretched to each one's own lattice (for r²SCAN+rVV10 only to first order, by the pressure), and take r²SCAN's correction for the mesh and its force constants. Each relaxed its own gases and elements.", "search": "Between them the potentials found 24 forms and tried 145 paths. r²SCAN's runs on those that could matter numbered 32 for single points, 2 for relaxations and 4 for searches for saddles. Each new saddle that converged was followed down to its ends. Twenty random cases were searched again, harder and from another seed but with the same potentials. They gave no path that was over 0.02 eV (1%) lower. The guest may push out a host atom that stays near, but the crystal has no other defect. In a real film, grain boundaries are often much faster than the lattice.", "definitions": "A migration barrier is the highest saddle of the lowest path found on which the guest can travel without end in those directions, over its lowest form. Directions are on the conventional cell's three axes. The diffusivity is a lone interstitial's, from harmonic transition-state theory for each hop found, summed over the crystal's network of them. It counts only the guest's own vibrations, and leaves out the host's, tunnelling, recrossing, expansion, melting and changes of phase. The theory fails where a barrier is under a few kT, and an error of 0.1 eV is 0.75 decades at 400 °C. The activation energy and D₀ are those of the tangent to ln D against 1/kT. The permeability is the interstitials' steady flux times a film's thickness, with 1 bar of each named gas on one side and no guest on the other. It assumes a dilute solution, surfaces in equilibrium with the gases, and that no compound of the guest forms, so under a reactive gas it's only a coefficient, to be scaled down to the guest's real activity. A relaxation volume is the defect's swelling of the crystal at a fixed shape: the rise in the cell's pressure times its volume, over the bulk modulus for an even scaling of the perfect crystal. A free crystal's can differ much where the crystal is anisotropic or its atoms shift under pressure, and a small one even in sign. The strain energy is roughly what the even swelling would release, and hasn't been taken off.", "known_errors": "The main method was set against measurements of B, C, N or O in compounds: 1 of its activation energies was off by 8% (0.17 eV too high). That had too few cases for a verdict. Any other quantity here is unchecked. In tests, a still finer mesh moved barriers by up to 0.04 eV (3%) in eight cases, harder datasets at 600 eV by up to 0.01 eV (1%) in six, and a self-consistent density by as much in five. The fine mesh's own correction can be 0.2 eV (about 10%), so the path that the coarse one chose may not be quite the lowest. The cell's size wasn't tested. Relaxation volumes come from the coarse mesh, and were up to 12% off for five interstitials, and probably about 20% for copper's vacancy, though one doubtful test gave 50%. A hop that seemed to lie well under the highest had only one single point, which can miss its top.", "host": {"name": "Ni₂Al₃", "structure": "Ni₂Al₃ type", "space_group": "P-3m1 (164)", "r²SCAN lattice constants, Å": [4.002, 4.001, 4.866], "r²SCAN bulk modulus, under a uniform stretch with no relaxation, GPa": 145, "supercell": "90 sites, about 12 Å or more from their images", "formation energy, eV per atom": {"r²SCAN": -0.65, "r²SCAN+rVV10": -0.64, "PBEsol": -0.62, "RPBE": -0.6}, "r²SCAN mean Bader charges, e": {"Ni": -2.64, "Al": 1.76}}, "traps": "In r²SCAN, the Al vacancy binds this guest by 1.61 eV. In r²SCAN, the Ni vacancy binds this guest by 1.11 eV. Such traps lower the effective diffusivity, but not the steady permeation by interstitials.", "values": {"migration barrier within the (0 0 1) plane, eV": {"static": {"r²SCAN": 0.52, "r²SCAN+rVV10": 0.51, "PBEsol": 0.42, "RPBE": 0.46}, "with zero-point energies": {"r²SCAN": 0.49, "r²SCAN+rVV10": 0.47, "PBEsol": 0.39, "RPBE": 0.42}}, "migration barrier in all three dimensions, eV": {"static": {"r²SCAN": 0.91, "r²SCAN+rVV10": 0.93, "PBEsol": 0.83, "RPBE": 0.83}, "with zero-point energies": {"r²SCAN": 0.88, "r²SCAN+rVV10": 0.89, "PBEsol": 0.8, "RPBE": 0.8}}, "agreement": "r²SCAN, r²SCAN+rVV10, PBEsol and RPBE put the lowest static barrier from 0.42 to 0.52 eV, a spread of 19% of r²SCAN's value.", "diffusivity in the fastest direction": {"direction, in r²SCAN at 400 °C": "within the (0 0 1) plane", "log₁₀ D, with D in m²/s": {"100 °C": {"r²SCAN": -13.5, "r²SCAN+rVV10": -13.6, "PBEsol": -12.4, "RPBE": -12.6}, "400 °C": {"r²SCAN": -10.5, "r²SCAN+rVV10": -10.6, "PBEsol": -10.0, "RPBE": -10.0}, "800 °C": {"r²SCAN": -9.2, "r²SCAN+rVV10": -9.3, "PBEsol": -8.9, "RPBE": -8.8}}, "activation energy at 400 °C, eV": {"r²SCAN": 0.49, "r²SCAN+rVV10": 0.49, "PBEsol": 0.4, "RPBE": 0.42}, "log₁₀ D₀ at 400 °C, with D₀ in m²/s": {"r²SCAN": -6.9, "r²SCAN+rVV10": -7.0, "PBEsol": -7.0, "RPBE": -6.8}}, "diffusivity in the slowest direction": {"direction, in r²SCAN at 400 °C": "along [0 0 1]", "log₁₀ D, with D in m²/s": {"100 °C": {"r²SCAN": -18.3, "r²SCAN+rVV10": -18.8, "PBEsol": -17.5, "RPBE": -17.2}, "400 °C": {"r²SCAN": -13.0, "r²SCAN+rVV10": -13.4, "PBEsol": -12.7, "RPBE": -12.4}, "800 °C": {"r²SCAN": -10.6, "r²SCAN+rVV10": -10.9, "PBEsol": -10.4, "RPBE": -10.2}}, "activation energy at 400 °C, eV": {"r²SCAN": 0.87, "r²SCAN+rVV10": 0.9, "PBEsol": 0.8, "RPBE": 0.79}, "log₁₀ D₀ at 400 °C, with D₀ in m²/s": {"r²SCAN": -6.5, "r²SCAN+rVV10": -6.6, "PBEsol": -6.7, "RPBE": -6.5}}, "log₁₀ of the permeability in the fastest direction, in atoms m⁻¹ s⁻¹": {"under CH₄ and H₂": {"100 °C": {"r²SCAN": -31.2, "r²SCAN+rVV10": -29.6, "PBEsol": -29.0, "RPBE": -29.0}, "400 °C": {"r²SCAN": -4.9, "r²SCAN+rVV10": -4.0, "PBEsol": -3.7, "RPBE": -3.7}, "800 °C": {"r²SCAN": 7.6, "r²SCAN+rVV10": 8.1, "PBEsol": 8.3, "RPBE": 8.3}}}}, "the lowest form, in r²SCAN": {"form": "The guest lies 1.6 Å from the nearest site, which is one of Ni.", "guest's nearest atoms' distances, Å": {"Ni": [1.83], "Al": [1.95, 2.03, 2.04, 2.04]}, "guest's Bader charge, e": -2.35, "guest's Bader volume, Å³": 15.9, "quanta of the guest's vibrations, meV": [65, 68, 80], "relaxation volume, Å³": 7.8, "strain energy of the fixed cell, eV": 0.02, "atoms around the guest (x y z from it, Å)": "Ni -1.20 0.69 1.21; Al -1.10 0.63 -1.48; Al 0.98 -0.56 1.69; Al 1.06 1.74 0.04; Al -0.97 -1.79 0.04; Ni 0.98 1.77 -2.41; Ni -1.04 -1.74 -2.41; Ni -1.04 -1.71 2.50; Ni 0.96 1.76 2.50; Ni 3.03 0.61 1.08; Ni 0.98 -2.93 1.08; Al 0.97 -0.56 -3.12; Al 3.02 0.58 -1.38; Al 1.01 -2.91 -1.38; Al 2.99 -1.72 0.06"}, "the highest saddle for travel within the (0 0 1) plane, in r²SCAN": {"on a hop in which": "the guest moves 1.34 Å", "form": "The guest lies 1.49 Å from the nearest site, which is one of Al.", "guest's nearest atoms' distances, Å": {"Al": [1.9, 1.9], "Ni": [2.0, 2.0]}, "guest's Bader charge, e": -1.92, "guest's Bader volume, Å³": 15.0, "quanta of the guest's vibrations across the path, meV": [47, 94], "relaxation volume, Å³": 6.3, "strain energy of the fixed cell, eV": 0.01, "atoms around the guest (x y z from it, Å)": "Al 1.68 -0.22 -0.85; Al -1.03 1.35 0.85; Ni -0.62 1.06 -1.57; Ni 1.23 0.00 1.57; Al -0.64 -1.23 -2.32; Al -0.75 -1.17 2.32; Al -2.75 -0.11 -0.68; Al 1.28 -2.44 0.68; Ni -2.80 -0.02 1.77; Ni 1.38 -2.44 -1.77; Ni 1.34 -0.07 -3.19; Ni -0.73 1.12 3.19"}, "the highest saddle for travel in all three dimensions, in r²SCAN": {"on a hop in which": "the guest moves 1.22 Å", "form": "The guest lies 1.32 Å from the nearest site, which is one of Ni.", "guest's nearest atoms' distances, Å": {"Ni": [1.77, 1.84], "Al": [1.94, 2.1, 2.1]}, "guest's Bader charge, e": -1.91, "guest's Bader volume, Å³": 13.8, "quanta of the guest's vibrations across the path, meV": [51, 96], "relaxation volume, Å³": 11.4, "strain energy of the fixed cell, eV": 0.05, "atoms around the guest (x y z from it, Å)": "Ni 0.00 1.76 -0.13; Ni 0.00 -1.14 1.45; Al 0.00 -1.49 -1.24; Al -1.99 0.21 0.63; Al 1.99 0.21 0.63; Al 0.00 1.36 2.38; Al 0.00 1.29 -2.49; Ni -2.00 -2.18 -0.05; Ni 2.00 -2.18 -0.05; Al 2.07 2.57 -1.08; Al -2.07 2.57 -1.08; Al 0.00 -3.40 0.74; Ni -1.99 2.51 1.38; Ni 1.99 2.51 1.38"}, "path": {"about": "These hops can be repeated without end, with any steps between forms that differ by under 0.35 Å, which are taken to have no barrier and aren't listed. Energies here are r²SCAN's with the quicker settings, which can be 0.1 eV or more off, over form A, which is the lowest. A form with no energy wasn't fully relaxed in DFT, and its shape may be a learned potential's.", "forms": {"A": {"energy, eV": 0.0, "form": "The guest lies 1.6 Å from the nearest site, which is one of Ni.", "guest's nearest atoms' distances, Å": {"Ni": [1.83], "Al": [1.95, 2.03, 2.04, 2.04]}}, "B": {"energy, eV": null, "form": "The guest lies 1.36 Å from the nearest site, which is one of Al.", "guest's nearest atoms' distances, Å": {"Ni": [1.87, 1.87], "Al": [1.89, 1.89]}}}, "hops": [{"from": "A", "to": "B", "in which": "the guest moves 1.34 Å", "top, eV": 0.49}, {"from": "B", "to": "A", "in which": "the guest moves 1.34 Å", "top, eV": 0.49}]}, "run_times": ["a perfect crystal, relaxed in r²SCAN in VASP, 5 runs (1 to 5 atoms): 50 to 690 s each on 32 vCPUs (AMD EPYC).", "a perfect crystal, relaxed in PBEsol in VASP, 4 runs (1 to 5 atoms): 27 to 239 s each on 32 vCPUs (AMD EPYC, Intel Xeon).", "a perfect crystal, relaxed in RPBE in VASP, 4 runs (1 to 5 atoms): 27 to 380 s each on 32 vCPUs (AMD EPYC, Intel Xeon).", "a perfect crystal, relaxed in r²SCAN+rVV10 in VASP, 4 runs (1 to 5 atoms): 52 to 560 s each on 32 vCPUs (AMD EPYC, Intel Xeon).", "a reference gas, relaxed in r²SCAN in VASP, with its vibrations, 2 runs (2 to 5 atoms): 197 to 443 s each on 16 vCPUs (AMD EPYC).", "a reference gas, relaxed in PBEsol in VASP, with its vibrations, 2 runs (2 to 5 atoms): 195 to 223 s each on 16 vCPUs (AMD EPYC).", "a reference gas, relaxed in RPBE in VASP, with its vibrations, 2 runs (2 to 5 atoms): 90 to 269 s each on 16 vCPUs (AMD EPYC, Intel Xeon).", "a reference gas, relaxed in r²SCAN+rVV10 in VASP, with its vibrations, 2 runs (2 to 5 atoms): 550 to 2,214 s each on 16 vCPUs (AMD EPYC).", "single points in r²SCAN and r²SCAN+rVV10 in VASP, with Bader charges by critic2, and r²SCAN's levels on the fine mesh, 7 runs (90 to 91 atoms): 1,713 to 3,978 s each on 32 vCPUs (AMD EPYC, Intel Xeon).", "a PBEsol single point in VASP, on the coarse mesh, 7 runs (90 to 91 atoms): 419 to 590 s each on 16 vCPUs (AMD EPYC, Intel Xeon).", "a RPBE single point in VASP, on the coarse mesh, 7 runs (90 to 91 atoms): 296 to 670 s each on 16 vCPUs (AMD EPYC, Intel Xeon).", "a search for forms and paths with the learned potential PET-MAD-S 1.6, which only proposes structures (91 atoms): 991 s on 8 vCPUs (AMD EPYC).", "a search for forms and paths with the learned potential PET-OMat-S 1.0, which only proposes structures (91 atoms): 985 s on 8 vCPUs (AMD EPYC).", "the choice of the next runs, with any further paths from the learned potential PET-MAD-S 1.6, 8 runs: 2 to 3 s each on 4 vCPUs (AMD EPYC, Intel Xeon).", "a r²SCAN single point in VASP, to screen a proposed structure, 32 runs (91 atoms): 329 to 1,012 s each on 16 vCPUs (AMD EPYC, Intel Xeon).", "a r²SCAN relaxation in VASP, with the guest's force constants, 2 runs (91 atoms): 1,544 to 2,250 s each on 32 vCPUs (AMD EPYC).", "a r²SCAN search for a saddle in VASP, with the guest's force constants and a descent to its ends, 4 runs (91 atoms): 1,676 to 3,783 s each on 32 vCPUs (AMD EPYC, Intel Xeon).", "PBEsol single points in VASP, with and without spin, 2 runs (91 atoms): 972 to 1,401 s each on 16 vCPUs (AMD EPYC, Intel Xeon)."]}